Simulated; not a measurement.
{"formula": "HfTi3P4", "space_group": "P3m1", "property": "electric field gradients and quadrupole couplings", "method": {"name": "r²SCAN", "program": "dft", "known_error": "In our tests on 74 crystals, 83 quadrupole couplings of various elements lay typically 10% from the measured ones, and within 25% four times in five, though small ones can be far off."}, "notes": ["The gradients are for atoms at rest. Vzz is the tensor's principal value of largest size. A coupling is the size of eQVzz/h, for the isotope's tabulated quadrupole moment Q (Stone, IAEA, INDC(NDS)-0833, 2021). A site's number counts its element's sites in the structure's order.", "Spin–orbit coupling is left out, which can move the gradients at and beside Hf. In our tests it moved some heavy elements' by next to nothing, and Bi's in Bi₂Se₃ by over half.", "At Hf, P1, P2, P3 and P4, a coarser mesh of k-points may change the gradient by up to a quarter, or by 0.04 × 10²¹ V/m² where it is small."], "structure": {"cell": {"a": 3.546, "c": 11.839}, "sites": [["Hf", "1a", 0, 0, 0], ["Ti", "1a", 0, 0, 0.2725], ["Ti", "1b", "1/3", "2/3", 0.4985], ["Ti", "1b", "1/3", "2/3", 0.7603], ["P", "1a", 0, 0, 0.6292], ["P", "1b", "1/3", "2/3", 0.1413], ["P", "1c", "2/3", "1/3", 0.3854], ["P", "1c", "2/3", "1/3", 0.872]], "relaxed_in": "r²SCAN", "starting_structure": "a calculated one from the Open Quantum Materials Database"}, "values": {"sites": {"Hf": {"Vzz_1e21_V_per_m2": -7.08, "asymmetry": 0.0, "isotope": "177Hf", "quadrupole_coupling_size_MHz": 577, "highest_NQR_line_MHz": 124}, "Ti1": {"Vzz_1e21_V_per_m2": -1.82, "asymmetry": 0.0, "Vzz_axis": "along c", "isotope": "49Ti", "quadrupole_coupling_size_MHz": 10.9, "highest_NQR_line_MHz": 2.33}, "Ti2": {"Vzz_1e21_V_per_m2": -1.84, "asymmetry": 0.0, "Vzz_axis": "along c", "isotope": "49Ti", "quadrupole_coupling_size_MHz": 11.0, "highest_NQR_line_MHz": 2.36}, "Ti3": {"Vzz_1e21_V_per_m2": -1.93, "asymmetry": 0.0, "Vzz_axis": "along c", "isotope": "49Ti", "quadrupole_coupling_size_MHz": 11.5, "highest_NQR_line_MHz": 2.47}, "P1": {"Vzz_1e21_V_per_m2": -0.56, "asymmetry": 0.0}, "P2": {"Vzz_1e21_V_per_m2": -0.19, "asymmetry": 0.0}, "P3": {"Vzz_1e21_V_per_m2": 1.09, "asymmetry": 0.0}, "P4": {"Vzz_1e21_V_per_m2": 1.17, "asymmetry": 0.0}}}, "ground_state": {"method": "r²SCAN", "program": "dft", "energy_above_hull_meV_per_atom": 7, "magnetic_order": "none"}, "run_times": {"this_property": ["r²SCAN single point with electric field gradients, 2 runs (8 atoms): 18 s (1,800 k-points) and 24 s (3,703 k-points) on 16 vCPUs (AMD EPYC)."]}}